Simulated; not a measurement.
{"formula": "Ba11Os4O24", "space_group": "I4_1/a", "property": "magnetic ground state among collinear orders", "method": {"name": "r²SCAN", "program": "dft", "known_error": "On insulators without a U in our tests, it told rightly whether a magnet has a net moment or is an antiferromagnet in 124 of 135, missed measured ordered moments by 0.4 μB on average, and gave an order to 9 of 22 that really have none. Its competing phases and elements may have used any of our builds. Put on one zero, their energies agreed within 0.13 meV per atom in nine of ten, but about one magnetic run in fifty ended in another state."}, "notes": ["The moments are spins alone, and a site's is that within a sphere whose radius is about 0.4 of its atom's shortest bond. That holds only a third to three quarters of a 4d or 5d ion's spin.", "A label such as Os1 counts that element's sites, in the structure's order.", "The values with spin–orbit coupling rest on a further run, with no atom moved and the spins started along c. All the others leave it out.", "The magnetic orders were compared without spin–orbit coupling, which is strong on Os, and can change which is lowest."], "caution": "Some of these results are doubtful; see the notes after them.", "values": {"magnetic_order": "antiferromagnetic", "kind_of_order_is_decided_in_this_method": false, "net_moment_μB_per_formula_unit": 0.0, "site_moments_μB": {"Os1": [0.82, -0.82], "Os2": [0.4, -0.4], "O1": [0.07, -0.07], "O3": [0.07, -0.07], "O4": [0.08, -0.08], "O5": [0.11, -0.11], "O6": [0.06, -0.06]}, "with_spin_orbit": {"sizes_of_spin_moments_μB": {"Os": {"from": 0.36, "to": 0.79}}, "net_spin_moment_μB_per_formula_unit": 0.07}, "without_it_on_the_same_k_points": {"sizes_of_spin_moments_μB": {"Os": {"from": 0.4, "to": 0.83}}, "net_spin_moment_μB_per_formula_unit": 0.0}, "list_of_orders": [{"order": "the ground state's order (spins opposed in half of the Os1–Os1 pairs at 6.02 Å, half of the Os1–Os2 pairs at 6.02 Å and half at 6.14 Å)", "energy_meV_per_magnetic_atom": -6.1}, {"order": "spins opposed in half of the Os1–Os1 pairs at 6.02 Å, half of the Os1–Os2 pairs at 6.02 Å and 1/4 at 6.14 Å", "energy_meV_per_magnetic_atom": -5.4}, {"order": "spins opposed in half of the Os1–Os1 pairs at 6.02 Å, half of the Os1–Os2 pairs at 6.02 Å and 3/4 at 6.14 Å", "energy_meV_per_magnetic_atom": -5.1}, {"order": "spins opposed in all of the Os1–Os1 pairs at 6.02 Å, all of the Os1–Os2 pairs at 6.02 Å and none at 6.14 Å", "energy_meV_per_magnetic_atom": -2.3}, {"order": "parallel spins", "energy_meV_per_magnetic_atom": 0}]}, "structure": {"origin_choice": 2, "cell": {"a": 12.273, "c": 16.675}, "sites": [["Ba", "4a", 0, 0.25, 0.125], ["Ba", "8e", 0, 0.25, 0.3599], ["Ba", "16f", 0.0264, 0.0398, 0.7208], ["Ba", "16f", 0.2081, 0.0123, 0.1356], ["Os", "8c", 0, 0, 0], ["Os", "8d", 0, 0, 0.5], ["O", "16f", 0.0117, 0.489, 0.1137], ["O", "16f", 0.0696, 0.4244, 0.5812], ["O", "16f", 0.0972, 0.1179, 0.4801], ["O", "16f", 0.0973, 0.4363, 0.4238], ["O", "16f", 0.1143, 0.3844, 0.9886], ["O", "16f", 0.111, 0.1087, 0.0024]], "relaxed_in": "r²SCAN", "starting_structure": "a calculated one from the Materials Project"}, "ground_state": {"method": "r²SCAN", "program": "dft", "energy_above_hull_meV_per_atom": 0}, "notes_on_the_results": {"notes": ["By their coarse meshes of k-points, the list's energies can be several meV off.", "The magnetic order is undecided, since the lowest states are too close to rank with confidence. One of them has a net moment of 1.0 μB per formula unit, and the values are for another. Spins are opposed in half of the Os1–Os1 pairs at 6.02 Å and in half of the Os1–Os2 pairs at 6.02 Å. With its spins parallel, the net moment is 6.00 μB per formula unit, which counts the spin outside the spheres too.", "This is the lowest state found from 40 collinear starts. The list's distances and energies, per Os, are from rougher runs with fewer k-points, on the structure relaxed from parallel spins. With the full k-points, and relaxed only where that promised a gain, this state lies 6.1 meV per Os below parallel spins. Relaxing this order promised next to no gain, so its structure is the one to which the parallel start relaxed. The gap depends on the order: in r²SCAN and on the same k-points, another state, with a net moment of 1.0 μB per formula unit, has a gap that is 0.05 eV narrower. The list leaves out further states, from −4.7 up.", "The ground state's band edges weren't searched for again with spin–orbit coupling, so its gap with that may be too wide.", "Without a U, the gap in r²SCAN of a compound with moments on an open d shell can be several times too narrow."]}}